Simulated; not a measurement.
{"formula": "Bi3AsS6", "space_group": "Cmc2_1", "property": "surface energy and band edges", "of": {"face": "(1 0 0)", "termination": "S, with Bi at 1.51 Å and S at 1.91 Å beneath it as cut"}, "method": {"name": "r²SCAN+rVV10 on a slab", "program": "dft"}, "notes": ["The cut isn't flat, but goes round some atoms.", "The slab is bare and stoichiometric. A learned potential (PET-OMat) chose its cut and starting positions, from which r²SCAN+rVV10 relaxed it, with its middle held.", "The values leave out spin–orbit coupling.", "The remaining notes are on the crystal's structure and ground state.", "Without spin–orbit coupling, the gap in r²SCAN+rVV10 of a compound of Pb, Bi or Po can be far wider than the real one, as it is in PbTe and Bi₂Te₃.", "With spin–orbit coupling a gap in r²SCAN+rVV10 is usually too narrow, so it needn't be nearer the real one than the gap without."], "caution": "Some of these results are doubtful; see the notes after them.", "structure": {"cell": {"a": 10.864, "b": 13.618, "c": 6.904}, "sites": [["Bi", "4a", 0, 0.1069, 0], ["Bi", "8b", 0.192, 0.3888, 0.025], ["As", "4a", 0, 0.3324, 0.5966], ["S", "4a", 0, 0.2688, 0.2079], ["S", "4a", 0, 0.4721, 0.8176], ["S", "8b", 0.1556, 0.2451, 0.7356], ["S", "8b", 0.169, 0.0266, 0.2393]], "relaxed_in": "r²SCAN+rVV10", "starting_structure": "a calculated one from the Alexandria database", "slab": {"atoms": 40, "thickness_A": 10.9, "surface_cell": {"a": 6.9, "b": 13.62, "gamma": 90.0}}}, "values": {"surface_energy_J_per_m2": null, "ionisation_energy_eV": null, "electron_affinity_eV": null}, "ground_state": {"method": "r²SCAN+rVV10", "program": "dft", "energy_above_hull_meV_per_atom": 89, "magnetic_order": "none"}, "notes_on_the_results": {"notes": ["More than 3.5 Å below the face, neighbouring atoms move 1.0 Å against each other as the slab relaxes, so it may no longer be a piece of this crystal. So its figures are unreliable, and none is given as a value.", "The cut breaks 8.5 Bi–S (2.70 to 2.86 Å) bonds per nm², besides 4.3 Bi–S (3.15 Å) contacts, for the two new faces together."], "on_the_method": {"known_error": "None applies, since it gives no value."}}, "run_times": {"this_property": ["The learned potential PET-OMat, first guess at the structure, which DFT may not use (20 atoms): 11 s on 4 vCPUs (Intel Xeon).", "The learned potential PET-OMat, screening and relaxations of candidate slabs, 3 runs (at most 128 atoms): from 2.2 min (1 face) to 10 min (13 faces) on 16 vCPUs (AMD EPYC), summing to 15 min.", "r²SCAN+rVV10 relaxation in a fixed cell, 8 runs (cell with vacuum): from 28 s (40 atoms, 6 k-points, 7 steps) to 76 s (100 atoms, 3 k-points, 8 steps) on 16 vCPUs, summing to 5.8 min.", "r²SCAN+rVV10 single point, 10 runs (cell with vacuum): from 16 s (40 atoms, 4 k-points) to 46 s (100 atoms, 6 k-points) on 16 vCPUs, summing to 4.2 min.", "r²SCAN+rVV10 single point, 3 runs (20 atoms): from 24 s (3×3×3 k-mesh) to 31 s (30 k-points) on 4 vCPUs (Intel Xeon), summing to 86 s.", "r²SCAN+rVV10 single point with band energies, 3 runs (cell with vacuum): from 40 s (60 atoms, 9 k-points, bands at 16 k-points) to 4.4 min (100 atoms, 6 k-points, bands at 14 k-points) on 16 vCPUs, summing to 5.9 min.", "r²SCAN+rVV10 single point with band energies, 2 runs (20 atoms, bands at 1 k-point): 22 s (3×3×3 k-mesh) and 28 s (36 k-points) on 4 vCPUs (Intel Xeon).", "HSE06 single point with band energies (20 atoms, 36 k-points, bands at 4 k-points): 51 s on 32 vCPUs (Intel Xeon).", "HSE06 single point, 2 runs (cell with vacuum): 80 s (40 atoms, 4 k-points) and 2.9 min (60 atoms, 2 k-points) on 16 vCPUs (Intel Xeon).", "Together these used 9.9 vCPU-hours.", "These runs were for 5 cuts of its faces together."]}}